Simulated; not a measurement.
{"formula": "HgTc2O8", "space_group": "P-3m1", "property": "refractive index and optical absorption", "method": {"name": "r²SCAN+rVV10 by independent particles, moved to HSE06's gap, without excitons, local fields, phonons or spin–orbit coupling", "program": "dft", "known_error": "In our tests on 54 crystals with direct gaps over 1.2 eV, it missed the refractive index measured below the gap by 3% on average, while Abbe numbers were about a quarter too high, and absorption near the edge was often only half the measured."}, "notes": ["Local fields would lower the index and the absorption most for light polarised perpendicular to its layers. In our tests on four layered semiconductors, that index less the one within the layers was 0.2 to 0.6 too high, so a large birefringence may be half the real one, and a small one many times too small or of the wrong sign. If p, d or f levels of Hg form a band edge, spin–orbit coupling mixes them, which can brighten a weak or forbidden transition, though not one that parity forbids.", "The onsets share the error of HSE06's gap. In our tests on 35 oxides of early transition metals to which it gave over 4 eV, HSE06's gap was always wider than the measured one, mostly an edge of absorption, by 1.0 eV on average.", "The remaining notes are on the crystal's structure and ground state.", "The gap in r²SCAN+rVV10 is typically 20 to 30% too narrow, by our tests.", "With spin–orbit coupling a gap in r²SCAN+rVV10 is usually too narrow, so it needn't be nearer the real one than the gap without."], "caution": "Some of these results are doubtful; see the notes after them.", "structure": {"cell": {"a": 6.262, "c": 4.829}, "sites": [["Hg", "1a", 0, 0, 0], ["Tc", "2d", "1/3", "2/3", 0.352], ["O", "2d", "1/3", "2/3", 0.702], ["O", "6i", 0.182, 0.818, 0.2456]], "relaxed_in": "r²SCAN+rVV10", "starting_structure": "a calculated one from the Open Quantum Materials Database"}, "values": {"refractive_index_at_long_wavelengths": 2.17, "electronic_permittivity": 4.73, "refractive_index_at_589_nm": 2.26, "refractive_index_at_589_nm_by_polarisation": {"across c": 2.28, "along c": 2.22}, "birefringence_at_long_wavelengths": 0.053, "birefringence_at_589_nm": 0.06, "abbe_number": 20, "onset_of_direct_absorption_at_1_per_μm_eV": 4.62, "onset_above_band_gap_eV": 0.18, "onset_of_direct_absorption_at_10_per_μm_eV": 4.67, "direct_absorption_at_589_nm_per_μm": 0, "efficiency_of_an_ideal_solar_cell_0.5_μm_thick_by_direct_absorption_percent": 0.0}, "ground_state": {"method": "r²SCAN+rVV10", "program": "dft", "energy_above_hull_meV_per_atom": 0, "magnetic_order": "none"}, "notes_on_the_results": {"notes": ["Every transition is moved up by 1.06 eV, which makes the least direct gap 4.62 eV, as in HSE06. The band gap in HSE06 is 4.43 eV, and without phonons nothing is absorbed between the two.", "The transition across r²SCAN+rVV10's least direct gap, at M, is forbidden or nearly so: its Kane energy 2|p|²/m is under 0.01 eV. The first transition at that point whose mean Kane energy is 1 eV or more lies 1.00 eV higher. But absorption is strong just above that gap, so the transition across the least direct gap doesn't describe the edge.", "The polarisations' onsets lie close together: their spread, from where one reaches 1 per μm to where all do, is 0.01 eV.", "Up to 12 eV, the mean ε₂, smoothed by 0.1 eV, has peaks of 9.0 at 5.7 eV and 8.8 at 7.2 eV.", "Spin–orbit coupling, which is left out, narrows the least direct gap by 0.10 eV, and may move the onsets by as much.", "The remaining notes are on the crystal's structure and ground state.", "The crystal's relaxation began in space group P-3 with 11 atoms in the primitive cell, and ended within 0.03 Å of the higher symmetry of space group P-3m1."]}, "run_times": {"this_property": ["HSE06 single point with band energies (11 atoms, 36 k-points, bands at 6 k-points): 8 s on 16 vCPUs (AMD EPYC).", "r²SCAN+rVV10 single point with independent-particle optics (11 atoms, 150 k-points, 94 bands, k·p interpolation between the k-points): 50 s on 4 vCPUs (Intel Xeon).", "r²SCAN+rVV10 single point with independent-particle optics (11 atoms, 150 k-points, 1 k-point for the optics, 31 empty bands): 32 s on 4 vCPUs (Intel Xeon).", "Together these used 7.6 vCPU-minutes."]}}